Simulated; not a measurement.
{"formula": "ScIrGe", "space_group": "P4/nmm", "property": "Mössbauer parameters", "of": {"nucleus": "193Ir"}, "method": {"name": "r²SCAN", "program": "dft", "known_error": "These runs use's own PAW data, which differ from the ground state's."}, "notes": ["Spin–orbit coupling is left out, which can move the gradients at and beside Ir. In our tests it moved some heavy elements' by next to nothing, and Bi's in Bi₂Se₃ by over half."], "caution": "The crystal's structure or ground state is in some doubt; see the notes after the results.", "values": {"sites": {"Ir": {"isomer_shift_mm_per_s": -0.17, "quadrupole_splitting_mm_per_s": -0.27, "Vzz_1e21_V_per_m2": -1.75, "asymmetry": 0, "Vzz_axis": "along c"}}}, "structure": {"origin_choice": 2, "cell": {"a": 4.04, "c": 6.464}, "sites": [["Sc", "2c", 0.25, 0.25, 0.3069], ["Ir", "2a", 0.75, 0.25, 0], ["Ge", "2c", 0.25, 0.25, 0.7562]], "relaxed_in": "r²SCAN", "starting_structure": "a guess, made by putting other elements into a known structure and scaling its cell"}, "ground_state": {"method": "r²SCAN", "program": "dft", "energy_above_hull_meV_per_atom": 128, "magnetic_order": "none"}, "notes_on_the_results": {"notes": ["The parameters are for atoms at rest. Velocities are for the γ ray of 73 keV. The splitting has the sign of eQVzz, for the ground level's tabulated quadrupole moment Q of +751 mb (Stone, IAEA, INDC(NDS)-0833, 2021).", "By Löwdin's projections in the DFT code, Ir's d orbitals hold 8.04 electrons, and dxy + dx²−y² − (dxz + dyz)/2 − dz² is −0.07, with z along the axis of Vzz. These counts move charge from anions to cations, so they compare only between sites with like neighbours, and to about 0.03 electron. A positive imbalance makes Vzz more positive, but uneven p orbitals, which aren't counted, often outweigh it.", "The isomer shift is against Ir metal, from the density at the nucleus by a straight line that is fitted to the measured shifts of 7 sites. So few sites make the known error itself unsure, and five of them are complex ions, which we calculated in salts of our own choice.", "The remaining notes are on the crystal's structure and ground state.", "The crystal's relaxation moved far from the starting structure.", "The crystal lies 128 meV per atom above another structure of this formula, one from the Materials Project in space group Pnma."]}, "run_times": {"this_property": ["r²SCAN single point with electric field gradients (6 atoms, 3,600 k-points): 73 s on 4 vCPUs (Intel Xeon).", "r²SCAN single point with electric field gradients on a coarser k-mesh as a check (6 atoms, 1,694 k-points): 26 s on 4 vCPUs (Intel Xeon).", "r²SCAN single point (6 atoms, 810 k-points): 15 s on 4 vCPUs (Intel Xeon).", "Together these used 7.6 vCPU-minutes."]}}